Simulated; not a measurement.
{"material": "amorphous Zr₈₈Ti₁₂ oxide", "family": "amorphous high-κ oxides", "design": {"base": "Zr", "second": "Ti", "second_percent": 12, "third": null, "third_percent": 0, "fourth": null, "fourth_percent": 0, "nitrogen": 0}, "nominal_atomic_percent": {"O": 66.67, "Ti": 4.0, "Zr": 29.33}, "method": "One cell of this glass, which learned potentials quenched from the melt and DFT then relaxed. One cell's values scatter about the glass's. Springs kept the hot anions from pairing. So fast a quench leaves more disorder than a real glass has, and the composition may really crystallise or unmix. VASP then calculated the cells in r²SCAN+rVV10 at one k-point, without spin. A cell counts as relaxed if no force is over 0.15 eV/Å. A learned potential proposes how the ions follow a strain or a field, and directions in which it slides are pinned. That can leave one cell's modulus a fifth too high. The moduli are Voigt's averages, an upper bound. Neighbours are counted within 1.32 times the cation's usual distance to its three nearest anions, and their means are over the cations. The mean bond length averages each kind of bond's median. The formation energy is from the elements' crystals and molecules, whose runs had their own cutoff and k-meshes, with no correction. The electrons' responses are plain r²SCAN's. The spectrum is of independent electrons on a finer mesh, with the empty bands raised by HSE06's shift. Tauc's line is fitted where α is 30,000 to 200,000 per cm, and no gap is given where it ends well below the cells' lowest transitions. The index is at 633 nm, from ε∞ in a finite field, with that spectrum's dispersion.", "check_against_measurements": {"summary": "Against measurements on dense films and bulk glasses of oxides and oxynitrides, this method's mean error, and its root-mean-square error in a change, were: density 1% low and 5% (45 cases); Young's modulus 18% low and 21% (29 cases); index 1% high and 3% (34 cases); dielectric constant κ 3% low and 37% (76 cases); Tauc gap 13% low and 23% (31 cases, and 1 with no value). Over amorphous materials of all sorts, they were 1% high and 2% for 50 bond lengths, and 1% high and 13% for 53 coordination numbers. No formation energy or thermal conductivity was compared.", "properties": {"density": {"bar": "met", "least_change_taken_as_resolved": "12%"}, "Young's modulus": {"bar": "missed, with an error in a change of 21% (23% among films), against a bar of 11% and 64% for predicting no change", "least_change_taken_as_resolved": "26%"}, "refractive index": {"bar": "missed, with an error in a change of 4.1% among films, against a bar of 3.5% and 19% for predicting no change", "least_change_taken_as_resolved": "7%"}, "dielectric constant κ": {"bar": "missed, with an error in a change of 37% (45% among films), against a bar of 15% and 90% for predicting no change", "least_change_taken_as_resolved": "57%"}, "Tauc gap": {"bar": "missed, with an error in a change of 23%, against a bar of 9% and 39% for predicting no change", "least_change_taken_as_resolved": "26%"}, "mean bond length": {"bar": "missed, with an error in a change of 2.7% among films, against a bar of 2% and 22% for predicting no change", "least_change_taken_as_resolved": "4%"}, "mean coordination number": {"bar": "missed, with an error in a change of 13% (15% among films), against a bar of 10% and 69% for predicting no change", "least_change_taken_as_resolved": "17%"}}}, "known_limit": "In the comparison with measurements, five of nine films with much La or Zr had a calculated κ of 1.6 to 1.8 times the measured one, though two of LaLuO₃ had a third too little. So a rise in κ that comes from adding either may not be real.", "atoms_in_the_cell": {"O": 66, "Ti": 4, "Zr": 29}, "density_g_per_cm3": 5.168, "youngs_modulus_gpa": 127.8, "mean_coordination": 6.273, "mean_bond_length_angstrom": 2.103, "formation_energy_ev_per_atom": -3.605, "static_dielectric_constant": 23.643, "refractive_index": 2.192, "tauc_gap_ev": 4.449, "bulk_modulus_gpa": 127.393, "shear_modulus_gpa": 47.944, "electronic_dielectric_constant": 4.629, "hse06_gap_between_levels_at_gamma_ev": 4.487, "failures": [], "structure_from_the_learned_potential": {"cubic_cell_side_angstrom": 10.779, "positions_angstrom": {"O": [[9.284, 6.615, 9.946], [4.158, 0.103, 2.449], [9.333, 10.143, 2.642], [7.348, 1.575, 8.522], [10.267, 9.031, 7.232], [6.16, 7.076, 3.454], [4.577, 10.504, 5.071], [6.513, 8.728, 9.881], [3.134, 8.775, 3.505], [4.344, 6.281, 9.244], [5.105, 3.154, 7.424], [2.146, 2.026, 3.309], [10.48, 5.249, 1.049], [3.627, 5.527, 4.531], [10.658, 2.93, 2.812], [9.849, 3.51, 9.827], [7.065, 9.454, 4.717], [2.078, 6.288, 10.546], [4.805, 0.113, 7.885], [9.556, 8.05, 4.388], [1.703, 4.567, 8.416], [4.676, 3.729, 10.253], [5.768, 4.272, 3.627], [3.844, 2.218, 5.007], [7.441, 0.316, 0.132], [9.918, 5.709, 6.841], [4.889, 0.428, 10.453], [9.197, 2.218, 4.852], [4.761, 8.477, 1.58], [7.638, 6.824, 5.334], [10.168, 1.128, 0.589], [8.173, 7.477, 7.717], [7.252, 1.969, 2.79], [1.298, 8.339, 1.401], [7.453, 4.354, 5.636], [1.375, 4.196, 4.74], [4.484, 5.66, 1.261], [2.32, 9.342, 7.814], [1.692, 2.906, 10.73], [7.318, 7.657, 1.373], [7.797, 4.956, 2.047], [9.416, 5.203, 3.856], [9.966, 1.295, 8.412], [0.621, 7.609, 9.071], [7.726, 10.107, 7.468], [4.539, 7.727, 5.309], [7.404, 3.111, 0.211], [2.065, 1.293, 8.357], [9.33, 10.599, 5.462], [7.778, 4.639, 8.488], [1.243, 6.776, 3.684], [9.735, 7.7, 1.902], [2.236, 0.233, 0.27], [1.336, 10.533, 2.744], [4.636, 2.738, 1.921], [6.675, 10.218, 2.417], [2.311, 4.398, 2.121], [3.429, 8.726, 10.085], [1.388, 8.911, 5.199], [5.949, 5.89, 7.08], [1.379, 0.693, 5.63], [6.611, 5.609, 10.521], [2.256, 6.736, 6.654], [6.95, 1.385, 5.589], [0.278, 3.076, 6.739], [9.441, 9.227, 10.148]], "Ti": [[9.582, 8.101, 8.758], [2.795, 7.275, 4.846], [8.058, 5.631, 6.947], [1.018, 9.866, 6.639]], "Zr": [[0.473, 2.354, 4.785], [5.275, 8.973, 3.648], [5.651, 5.909, 5.079], [7.985, 3.642, 3.867], [8.749, 1.786, 10.117], [2.893, 0.267, 4.181], [5.686, 4.621, 8.649], [0.239, 7.041, 0.271], [3.618, 3.651, 3.573], [0.282, 8.753, 3.22], [8.273, 9.337, 1.038], [6.442, 10.533, 9.071], [8.01, 0.331, 3.875], [8.228, 6.855, 3.199], [5.469, 7.336, 0.092], [5.725, 1.006, 1.444], [5.137, 1.486, 6.363], [1.059, 1.601, 1.443], [0.943, 5.071, 6.627], [3.194, 10.748, 9.227], [2.632, 7.316, 8.732], [8.428, 8.68, 6.013], [0.768, 2.734, 8.775], [2.971, 9.426, 1.366], [2.988, 4.552, 0.151], [5.924, 4.3, 1.332], [8.587, 1.131, 6.9], [0.468, 4.969, 2.929], [8.612, 4.882, 10.67]]}}, "structure_relaxed_by_dft": {"cubic_cell_side_angstrom": 10.775, "positions_angstrom": {"O": [[9.277, 6.589, 9.899], [4.155, 0.11, 2.455], [9.343, 10.154, 2.657], [7.322, 1.581, 8.511], [10.273, 9.042, 7.22], [6.161, 7.075, 3.45], [4.565, 10.493, 5.08], [6.523, 8.704, 9.854], [3.128, 8.756, 3.486], [4.326, 6.242, 9.256], [5.064, 3.164, 7.413], [2.137, 2.029, 3.298], [10.465, 5.303, 1.054], [3.624, 5.525, 4.541], [10.648, 2.941, 2.805], [9.846, 3.515, 9.839], [7.056, 9.454, 4.721], [2.044, 6.304, 10.538], [4.793, 0.117, 7.888], [9.566, 8.049, 4.394], [1.71, 4.565, 8.409], [4.679, 3.724, 10.263], [5.77, 4.272, 3.631], [3.828, 2.209, 4.999], [7.456, 0.295, 0.111], [9.914, 5.704, 6.844], [4.885, 0.395, 10.458], [9.181, 2.22, 4.855], [4.786, 8.493, 1.579], [7.636, 6.819, 5.328], [10.162, 1.139, 0.58], [8.177, 7.47, 7.697], [7.251, 1.97, 2.787], [1.313, 8.33, 1.417], [7.448, 4.354, 5.638], [1.388, 4.187, 4.724], [4.474, 5.665, 1.271], [2.322, 9.321, 7.815], [1.702, 2.906, 10.713], [7.326, 7.651, 1.364], [7.795, 4.951, 2.046], [9.416, 5.201, 3.858], [9.941, 1.317, 8.413], [0.612, 7.583, 9.024], [7.746, 10.098, 7.486], [4.54, 7.729, 5.308], [7.386, 3.104, 0.213], [2.013, 1.242, 8.331], [9.317, 10.599, 5.462], [7.769, 4.617, 8.481], [1.239, 6.773, 3.711], [9.726, 7.721, 1.913], [2.235, 0.228, 0.268], [1.333, 10.536, 2.738], [4.637, 2.731, 1.93], [6.682, 10.215, 2.409], [2.306, 4.398, 2.108], [3.427, 8.711, 10.08], [1.43, 8.937, 5.203], [5.952, 5.899, 7.089], [1.37, 0.7, 5.621], [6.608, 5.604, 10.518], [2.254, 6.735, 6.654], [6.931, 1.385, 5.587], [0.284, 3.079, 6.732], [9.534, 9.136, 10.212]], "Ti": [[9.582, 8.091, 8.73], [2.797, 7.284, 4.848], [8.053, 5.618, 6.951], [1.035, 9.883, 6.655]], "Zr": [[0.464, 2.354, 4.781], [5.282, 8.972, 3.65], [5.655, 5.915, 5.081], [7.968, 3.637, 3.864], [8.727, 1.797, 10.11], [2.883, 0.266, 4.173], [5.681, 4.608, 8.647], [0.209, 7.101, 0.252], [3.605, 3.654, 3.574], [0.305, 8.75, 3.23], [8.291, 9.338, 1.058], [6.436, 10.518, 9.057], [8.007, 0.336, 3.874], [8.237, 6.846, 3.196], [5.477, 7.333, 0.092], [5.719, 1.009, 1.438], [5.117, 1.484, 6.36], [1.066, 1.591, 1.434], [0.949, 5.069, 6.614], [3.181, 10.726, 9.221], [2.628, 7.292, 8.731], [8.426, 8.675, 5.999], [0.763, 2.731, 8.778], [2.989, 9.417, 1.363], [2.978, 4.573, 0.138], [5.914, 4.302, 1.333], [8.572, 1.144, 6.895], [0.467, 4.971, 2.917], [8.616, 4.893, 10.684]]}}, "run_times": ["melt and quench on the learned potential PET-MAD-S 1.6 (with VASP's single points, to correct its pressure), 6 runs (99 atoms): 3,525 to 5,193 s each on 4 vCPUs (Intel Xeon).", "r²SCAN+rVV10 relaxation in VASP, 6 runs (99 atoms): 268 to 583 s each on 16 vCPUs (AMD EPYC, Intel Xeon).", "r²SCAN response to a field in VASP, 4 runs (99 atoms): 1,448 to 2,965 s each on 16 vCPUs (AMD EPYC).", "r²SCAN+rVV10 force constants in VASP, 4 runs (99 atoms): 513 to 1,031 s each on 16 vCPUs (AMD EPYC, Intel Xeon).", "r²SCAN+rVV10 elastic constants in VASP, 6 runs (99 atoms): 944 to 2,569 s each on 16 vCPUs (AMD EPYC, Intel Xeon).", "HSE06 levels in VASP, 4 runs (99 atoms): 163 to 235 s each on 16 vCPUs (AMD EPYC, Intel Xeon).", "r²SCAN optical spectrum in VASP, 4 runs (99 atoms): 522 to 876 s each on 16 vCPUs (AMD EPYC, Intel Xeon)."]}